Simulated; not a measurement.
{"formula": "La4Co3C5", "space_group": "C2/m", "property": "electric field gradients and quadrupole couplings", "method": {"name": "r²SCAN", "program": "dft", "known_error": "In our tests on 74 crystals, none a known magnet or with a U, 83 quadrupole couplings lay typically 10% from the measured ones, but small ones can be far off, and in four salts with nearly degenerate d orbitals Fe's Mössbauer splittings were mostly 1.6 to 3 times too large."}, "notes": ["The gradients are for atoms at rest. Vzz is the tensor's principal value of largest size. A coupling is the size of eQVzz/h, for the isotope's tabulated quadrupole moment Q (Stone, IAEA, INDC(NDS)-0833, 2021). A site's number counts its element's sites in the structure's order.", "The gradients are those of the magnetic state, whose order, uneven filling of the orbitals or slight distortion can give a site a gradient or an asymmetry that the structure's symmetry forbids. Where it makes a site's atoms differ, the largest is given. An NQR line leaves out the hyperfine field of that order, which would split it.", "The remaining notes are on the crystal's structure and ground state.", "r²SCAN puts the magnetic metals Cr, Fe and Co too low in energy beside many of their compounds, so one that has been made can seem unstable, most of all where that element is among its competing phases.", "r²SCAN can give a metal moments that are too large, or that the real one lacks, and can choose the wrong order."], "caution": "Some of these results are doubtful; see the notes after them.", "structure": {"cell": {"a": 11.659, "b": 3.885, "c": 9.689, "beta": 111.74}, "sites": [["La", "4i", 0.1028, 0, 0.3945], ["La", "4i", 0.2545, 0, 0.8381], ["Co", "2a", 0, 0, 0], ["Co", "4i", 0.4584, 0, 0.1641], ["C", "2b", 0, 0.5, 0], ["C", "4i", 0.3186, 0, 0.3809], ["C", "4i", 0.3988, 0, 0.3109]], "relaxed_in": "r²SCAN", "starting_structure": "a calculated one from the Alexandria database"}, "values": {"sites": {"La1": {"Vzz_1e21_V_per_m2": 17.3, "asymmetry": 0.43, "isotope": "139La", "quadrupole_coupling_size_MHz": 86.0, "highest_NQR_line_MHz": 18.1}, "La2": {"Vzz_1e21_V_per_m2": -16.8, "asymmetry": 0.45, "isotope": "139La", "quadrupole_coupling_size_MHz": 83.9, "highest_NQR_line_MHz": 17.6}, "Co1": {"Vzz_1e21_V_per_m2": -12.7, "asymmetry": 0.74, "Vzz_axis": "along b (towards a neighbouring C)", "isotope": "59Co", "quadrupole_coupling_size_MHz": 129, "highest_NQR_line_MHz": 26.1}, "Co2": {"Vzz_1e21_V_per_m2": -6.67, "asymmetry": 0.84, "Vzz_axis": "towards a neighbouring C", "isotope": "59Co", "quadrupole_coupling_size_MHz": 67.8, "highest_NQR_line_MHz": 13.4}, "C1": {"Vzz_1e21_V_per_m2": 2.56, "asymmetry": 0.53}, "C2": {"Vzz_1e21_V_per_m2": -3.28, "asymmetry": 0.06}, "C3": {"Vzz_1e21_V_per_m2": -4.28, "asymmetry": 0.19}}}, "ground_state": {"method": "r²SCAN", "program": "dft", "energy_above_hull_meV_per_atom": 45, "magnetic_order": "antiferromagnetic"}, "notes_on_the_results": {"notes": ["By Löwdin's projections, Co1's d orbitals hold 7.69 electrons, and dxy + dx²−y² − (dxz + dyz)/2 − dz² is +0.03, with z along the axis of Vzz; Co2's d orbitals hold 7.81 electrons, and dxy + dx²−y² − (dxz + dyz)/2 − dz² is +0.45, with z along the axis of Vzz. These counts move charge from anions to cations, so they compare only between sites with like neighbours, and to about 0.03 electron. A positive imbalance makes Vzz more positive, but uneven p orbitals, which aren't counted, often outweigh it.", "At La1, La2, C1, C2 and C3, a coarser mesh of k-points may change the gradient by up to a quarter, or by 0.04 × 10²¹ V/m² where it is small.", "Where the asymmetry is near 1, Vzz's sign and axis say little."]}, "run_times": {"this_property": ["r²SCAN single point with electric field gradients, 2 runs (24 atoms, spin-polarised): 82 s (240 k-points) and 2.4 min (480 k-points) on 16 vCPUs (AMD EPYC).", "r²SCAN single point (24 atoms, 240 k-points, spin-polarised): 1.8 min on 16 vCPUs (AMD EPYC).", "Together these used 87 vCPU-minutes."]}}